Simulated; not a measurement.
{"formula": "KIBr", "space_group": "C2/m", "property": "spin–orbit splittings at the band edges", "method": {"name": "r²SCAN with spin–orbit coupling", "program": "dft", "known_error": "In our tests on 11 semiconductors with no atom heavier than tellurium, r²SCAN's split-off energies were typically 5% under the measured ones (in Carrier and Wei, arXiv:cond-mat/0403409), while its gaps are usually too narrow, and its spin splittings have had only one test against measurement (Sakano et al., arXiv:1205.3005)."}, "notes": ["The bands, and so the gap, were made self-consistent with spin–orbit coupling, with no atom moved.", "The crystal has an inversion, which with time reversal keeps every level twofold, so no band's spins are split.", "Coordinates of k are in the reciprocal axes of the conventional cell.", "The remaining notes are on the crystal's structure and ground state.", "The gap of a halide in r²SCAN+rVV10 is typically 25 to 35% too narrow, by our tests.", "With spin–orbit coupling a gap in r²SCAN+rVV10 is usually too narrow, so it needn't be nearer the real one than the gap without."], "structure": {"cell": {"a": 22.899, "b": 4.564, "c": 4.573, "beta": 93.54}, "sites": [["K", "4i", 0.168, 0, 0.2194], ["I", "4i", 0.444, 0, 0.1006], ["Br", "4i", 0.3121, 0, 0.2813]], "relaxed_in": "r²SCAN+rVV10", "starting_structure": "a calculated one from the Alexandria database"}, "values": {"r²SCAN_gap_without_the_coupling_eV": 2.14, "r²SCAN_gap_with_the_coupling_eV": 2.0, "valence_top_at": "near k = (0.75, 0, −0.17)", "conduction_bottom_at": "zone-boundary point k = (1, 0, 0)", "valence_spin_splitting_meV": 0, "valence_spin_splitting_coefficient_α_eV_Å": 0, "conduction_spin_splitting_meV": 0, "conduction_spin_splitting_coefficient_α_eV_Å": 0}, "ground_state": {"method": "r²SCAN+rVV10", "program": "dft", "energy_above_hull_meV_per_atom": 24, "magnetic_order": "none"}, "notes_on_the_results": {"notes": ["Without the coupling, neither edge is a threefold level that lies clear of the other bands, so no split-off energy is given.", "The remaining notes are on the crystal's structure and ground state.", "The crystal's relaxation began in space group P-1 with 6 atoms in the primitive cell, and ended within 0.03 Å of the higher symmetry of space group C2/m."]}, "run_times": {"this_property": ["r²SCAN single point, 2 runs (6 atoms): 11 s (40 k-points) and 17 s (168 k-points) on 4 vCPUs.", "r²SCAN single point with band energies (6 atoms, 40 k-points, bands at 180 k-points): 4 s on 16 vCPUs (AMD EPYC).", "r²SCAN single point with band energies, 2 runs (6 atoms, 40 k-points): 7 s (bands at 15 k-points) and 14 s (bands at 83 k-points) on 4 vCPUs (AMD EPYC).", "r²SCAN+SOC single point with band energies (6 atoms, 40 k-points, with a search for the band edges over many further k-points): 22 s on 16 vCPUs (Intel Xeon).", "Together these used 10 vCPU-minutes."]}}